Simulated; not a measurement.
{"material": "amorphous In₆₂Zn₃₈ oxide", "family": "amorphous oxide semiconductors", "design": {"base": "Zn", "second": "In", "second_percent": 62, "third": null, "third_percent": 0, "fourth": null, "fourth_percent": 0}, "nominal_atomic_percent": {"In": 26.84, "O": 56.71, "Zn": 16.45}, "method": "One cell of this glass, which learned potentials quenched from the melt and DFT then relaxed. One cell's values scatter about the glass's. Springs kept the hot anions from pairing. So fast a quench leaves more disorder than a real glass has, and the composition may really crystallise or unmix. VASP then calculated the cells in r²SCAN+rVV10 at one k-point, without spin. A cell counts as relaxed if no force is over 0.15 eV/Å. A learned potential proposes how the ions follow a strain or a field, and directions in which it slides are pinned. That can leave one cell's modulus a fifth too high. The moduli are Voigt's averages, an upper bound. Neighbours are counted within 1.32 times the cation's usual distance to its three nearest anions, and their means are over the cations. The mean bond length averages each kind of bond's median. The formation energy is from the elements' crystals and molecules, whose runs had their own cutoff and k-meshes, with no correction. The electrons' responses are plain r²SCAN's. The spectrum is of independent electrons on a finer mesh, with the empty bands raised by HSE06's shift. Tauc's line is fitted where α is 30,000 to 200,000 per cm, and no gap is given where it ends well below the cells' lowest transitions. The index is at 633 nm, from ε∞ in a finite field, with that spectrum's dispersion.", "check_against_measurements": {"summary": "Against measurements on dense films and bulk glasses of oxides and oxynitrides, this method's mean error, and its root-mean-square error in a change, were: density 1% low and 5% (45 cases); Young's modulus 18% low and 21% (29 cases); index 1% high and 3% (34 cases); dielectric constant κ 3% low and 37% (76 cases); Tauc gap 13% low and 23% (31 cases, and 1 with no value). Over amorphous materials of all sorts, they were 1% high and 2% for 50 bond lengths, and 1% high and 13% for 53 coordination numbers. No formation energy or thermal conductivity was compared.", "properties": {"density": {"bar": "met", "least_change_taken_as_resolved": "12%"}, "Young's modulus": {"bar": "missed, with an error in a change of 21% (23% among films), against a bar of 11% and 64% for predicting no change", "least_change_taken_as_resolved": "26%"}, "refractive index": {"bar": "missed, with an error in a change of 4.1% among films, against a bar of 3.5% and 19% for predicting no change", "least_change_taken_as_resolved": "7%"}, "dielectric constant κ": {"bar": "missed, with an error in a change of 37% (45% among films), against a bar of 15% and 90% for predicting no change", "least_change_taken_as_resolved": "57%"}, "mean bond length": {"bar": "missed, with an error in a change of 2.7% among films, against a bar of 2% and 22% for predicting no change", "least_change_taken_as_resolved": "4%"}, "mean coordination number": {"bar": "missed, with an error in a change of 13% (15% among films), against a bar of 10% and 69% for predicting no change", "least_change_taken_as_resolved": "17%"}}}, "atoms_in_the_cell": {"In": 26, "O": 55, "Zn": 16}, "density_g_per_cm3": 6.558, "youngs_modulus_gpa": 93.403, "mean_coordination": 5.119, "mean_bond_length_angstrom": 2.113, "formation_energy_ev_per_atom": -1.682, "bulk_modulus_gpa": 92.643, "shear_modulus_gpa": 35.062, "failures": [], "structure_from_the_learned_potential": {"cubic_cell_side_angstrom": 10.815, "positions_angstrom": {"In": [[2.345, 6.62, 2.022], [10.269, 8.968, 3.233], [8.281, 1.064, 3.858], [5.776, 2.925, 5.183], [7.561, 5.094, 9.143], [7.945, 10.071, 0.926], [9.386, 2.405, 6.769], [10.571, 1.675, 1.7], [5.107, 6.175, 4.137], [7.721, 6.893, 1.496], [4.86, 4.339, 0.848], [2.316, 3.819, 6.184], [7.494, 8.26, 8.51], [9.64, 0.006, 8.976], [10.101, 5.581, 7.163], [2.158, 9.567, 0.651], [7.615, 4.107, 2.91], [1.686, 8.537, 7.908], [10.69, 4.401, 3.846], [7.499, 2.174, 10.232], [6.751, 0.441, 7.127], [2.469, 2.288, 0.2], [10.183, 5.108, 0.485], [2.657, 9.346, 4.291], [6.523, 9.109, 4.216], [2.124, 5.693, 9.417]], "O": [[8.658, 8.954, 4.709], [0.239, 3.832, 5.974], [9.278, 8.351, 1.56], [6.856, 10.541, 2.75], [1.508, 5.804, 3.779], [8.35, 6.86, 7.255], [3.013, 9.541, 6.491], [3.515, 7.801, 0.608], [6.734, 5.027, 1.274], [0.387, 10.146, 7.631], [8.312, 9.85, 7.329], [8.605, 4.156, 7.556], [5.08, 7.027, 6.057], [5.091, 1.854, 6.96], [8.79, 6.495, 10.369], [3.189, 4.225, 10.453], [2.19, 1.748, 6.454], [0.252, 4.945, 8.987], [9.257, 2.835, 3.123], [6.43, 8.375, 0.696], [0.634, 8.932, 4.972], [1.108, 2.64, 3.337], [6.067, 6.584, 8.969], [5.507, 9.421, 8.653], [5.93, 3.581, 9.71], [1.073, 6.754, 7.017], [4.442, 8.405, 3.61], [3.314, 7.275, 8.674], [6.623, 4.75, 4.663], [0.526, 3.258, 0.511], [10.056, 0.921, 5.387], [4.04, 2.497, 1.632], [8.719, 9.214, 9.914], [4.082, 10.447, 0.98], [3.822, 3.645, 4.744], [9.145, 0.937, 0.154], [3.465, 4.505, 7.761], [6.337, 0.67, 0.145], [8.063, 1.457, 8.375], [1.566, 8.659, 2.493], [1.03, 6.348, 0.429], [1.34, 0.656, 0.761], [3.315, 1.312, 9.269], [7.56, 1.823, 5.66], [10.756, 1.758, 8.387], [4.123, 5.59, 2.411], [6.972, 7.154, 3.581], [6.422, 2.314, 3.17], [9.295, 5.411, 2.354], [8.765, 3.777, 10.378], [2.906, 0.592, 4.162], [9.836, 6.015, 5.038], [0.946, 8.866, 9.924], [5.608, 10.187, 5.729], [9.678, 0.059, 2.671]], "Zn": [[0.777, 6.978, 5.11], [4.744, 8.764, 6.879], [3.061, 2.525, 3.318], [4.843, 7.813, 9.977], [4.769, 0.001, 9.955], [8.187, 6.968, 5.253], [9.882, 9.85, 6.086], [1.045, 1.321, 4.848], [10.461, 3.173, 9.521], [1.659, 0.873, 8.065], [4.841, 8.773, 1.734], [10.189, 7.978, 10.598], [4.423, 2.919, 8.559], [5.413, 1.026, 1.917], [3.78, 0.635, 6.004], [4.622, 6.065, 7.627]]}}, "structure_relaxed_by_dft": {"cubic_cell_side_angstrom": 10.754, "positions_angstrom": {"In": [[2.326, 6.571, 2.014], [10.182, 8.861, 3.236], [8.228, 0.999, 3.871], [5.798, 2.929, 5.216], [7.519, 5.055, 9.062], [7.907, 10.022, 0.945], [9.339, 2.362, 6.735], [10.511, 1.66, 1.719], [5.036, 6.062, 4.12], [7.648, 6.841, 1.469], [4.831, 4.323, 0.782], [2.305, 3.865, 6.103], [7.483, 8.196, 8.489], [9.63, 0.0, 8.949], [10.029, 5.529, 7.115], [2.131, 9.504, 0.642], [7.571, 4.059, 2.881], [1.677, 8.512, 7.839], [10.617, 4.376, 3.822], [7.453, 2.168, 10.195], [6.694, 0.393, 7.155], [2.445, 2.279, 0.198], [10.126, 5.097, 0.466], [2.621, 9.32, 4.251], [6.443, 9.012, 4.216], [2.103, 5.7, 9.312]], "O": [[8.563, 8.879, 4.678], [0.226, 3.809, 5.943], [9.206, 8.273, 1.555], [6.784, 10.449, 2.751], [1.55, 5.737, 3.795], [8.286, 6.789, 7.212], [2.993, 9.503, 6.435], [3.476, 7.749, 0.61], [6.703, 4.971, 1.242], [0.406, 10.12, 7.567], [8.288, 9.77, 7.303], [8.512, 4.107, 7.468], [5.122, 7.003, 6.0], [5.08, 1.867, 6.939], [8.713, 6.474, 10.277], [3.137, 4.22, 10.367], [2.224, 1.796, 6.387], [0.225, 4.921, 8.945], [9.198, 2.781, 3.129], [6.363, 8.327, 0.662], [0.626, 8.868, 4.966], [1.128, 2.659, 3.324], [6.032, 6.555, 8.928], [5.54, 9.451, 8.566], [5.89, 3.575, 9.637], [1.09, 6.686, 7.016], [4.366, 8.322, 3.6], [3.324, 7.3, 8.606], [6.662, 4.74, 4.675], [0.527, 3.257, 0.543], [10.018, 0.897, 5.342], [4.024, 2.501, 1.603], [8.671, 9.179, 9.885], [4.039, 10.39, 0.984], [3.877, 3.753, 4.718], [9.11, 0.95, 0.172], [3.433, 4.533, 7.701], [6.303, 0.671, 0.179], [8.029, 1.425, 8.358], [1.525, 8.596, 2.481], [1.012, 6.355, 0.411], [1.319, 0.646, 0.757], [3.295, 1.307, 9.214], [7.523, 1.759, 5.664], [10.72, 1.759, 8.331], [4.101, 5.536, 2.358], [6.879, 7.079, 3.514], [6.365, 2.296, 3.195], [9.248, 5.369, 2.341], [8.717, 3.763, 10.318], [2.923, 0.618, 4.099], [9.782, 6.003, 4.99], [0.922, 8.845, 9.839], [5.558, 10.155, 5.688], [9.613, 0.017, 2.652]], "Zn": [[0.794, 6.93, 5.099], [4.711, 8.719, 6.854], [3.088, 2.584, 3.306], [4.838, 7.758, 9.962], [4.748, 0.009, 9.911], [8.059, 6.827, 5.206], [9.816, 9.767, 6.046], [1.06, 1.326, 4.823], [10.415, 3.134, 9.493], [1.687, 0.895, 7.986], [4.805, 8.726, 1.747], [10.141, 7.922, 10.541], [4.378, 2.933, 8.496], [5.353, 1.007, 1.949], [3.797, 0.642, 5.951], [4.625, 6.057, 7.576]]}}, "run_times": ["melt and quench on the learned potential PET-MAD-S 1.6 (with VASP's single points, to correct its pressure), 4 runs (97 atoms): 2,815 to 4,281 s each on 16 vCPUs (AMD EPYC, Intel Xeon).", "r²SCAN+rVV10 relaxation in VASP, 6 runs (97 atoms): 773 to 3,843 s each on 16 vCPUs (AMD EPYC, Intel Xeon).", "r²SCAN response to a field in VASP, 4 runs (97 atoms): 2,979 to 3,951 s each on 16 vCPUs (AMD EPYC, Intel Xeon).", "r²SCAN+rVV10 force constants in VASP, 4 runs (97 atoms): 1,515 to 5,203 s each on 16 vCPUs (AMD EPYC, Intel Xeon).", "r²SCAN+rVV10 elastic constants in VASP, 6 runs (97 atoms): 2,297 to 3,698 s each on 16 vCPUs (AMD EPYC, Intel Xeon).", "HSE06 levels in VASP, 4 runs (97 atoms): 261 to 510 s each on 16 vCPUs (AMD EPYC, Intel Xeon).", "r²SCAN optical spectrum in VASP, 4 runs (97 atoms): 1,716 to 2,182 s each on 16 vCPUs (AMD EPYC, Intel Xeon).", "melt and quench on the learned potential PET-MAD-S 1.6, 2 runs (97 atoms): 3,447 to 5,410 s each on 16 vCPUs (AMD EPYC, Intel Xeon)."]}